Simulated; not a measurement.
{"title": "Infrared bands of the groups that end AlN(0001), with three F for every four top Al atoms", "sort": "a face's ending", "surface": "AlN(0001), with three F for every four top Al atoms", "series": [{"series": "faces that are ended with F", "what_changes": "the surface", "here": "AlN(0001), with three F for every four top Al atoms"}], "method": {"structures": "The slab was cut from the bulk crystal, with 4 bilayers, and H on three in four of the back's N atoms, which fills its bands. The lowest 2 bilayers and those H are held. The top's arrangement is the lowest in DFT of several that annealing with the learned potential PET-MAD-S proposed. The slab is undoped, so the field of the crystal's spontaneous polarisation isn't screened by carriers. Its lowest empty level lies at its back, which narrows its gap and can take an adsorbate's electron. In the pattern that was calculated for this cell, two F in three lean into uneven bridges. r²SCAN+rVV10 in our DFT code relaxed the slab. The periodic cell is 10.75 by 10.75 Å at 120°, with about 10 Å of vacuum along z. For this record each method relaxed all but the 57 held atoms again, in that same cell, by our quasi-Newton optimiser on VASP's forces, to 0.015 eV/Å unless a doubt says otherwise.", "dft": "Plane-wave PAW DFT in VASP 6.6.1, with a cutoff of 520 eV, the Γ point alone, Gaussian smearing of 0.01 eV, a dipole correction, and no spin unless a note says so. A value is r²SCAN+rVV10's unless it names another method.", "vibrations": "Each method's force constants are from central differences of its forces, at ±0.03 Å, or ±0.015 Å for an H on C, N, O, F or another H. Only the atoms whose positions are listed move: the top's ending groups, and usually the atoms that hold them. The others are held in place, and atoms that a translation of the slab relates share their constants.", "bands": "A band gathers nearby modes with one assignment, and gives their summed intensity and their mean wavenumber, weighted by the intensities of r²SCAN+rVV10's modes. Another method's modes, and those with every moving H replaced by D, are matched by overlap, and left out where that is poor. Modes under 300 cm⁻¹ aren't given, nor the slab's own, nor most that are dark because like groups move out of phase. A band's coupling is the kinetic energy that the held neighbours would have as free masses, as a share of its own. It's stated from 4%, where the band is less sure, and the band is left out from 8%, or from 30% for a ligand's own motion. Some that are given still lie among the slab's own phonons, and would mix with them.", "assignments": "Our code makes the assignments, by each bond's share of the potential energy and the bends' kinetic energies. Shares are rough for bends, and for bonds in a ring or a bridge, so a name with a share under half is unsure too. “On” lists a group's bonded neighbours, and a dash says nothing of a bond's order. Symmetric and antisymmetric compare a bridge's bonds to like atoms, and otherwise the like bonds of the atom that is named first. A force constant is the Cartesian one between the bond's two atoms, along the bond, and not a valence one.", "intensities": "An intensity is the usual double-harmonic one, per mole of cells, for only the named directions of the field. The normal one is from the slope of the whole cell's dipole, so it includes the slab's screening, and is that for a field in the vacuum. That slope is found from the forces in fields of ±0.1 V/Å. The in-plane one sums both directions, from PBEsol's Born charges by perturbation theory, with no dipole correction. These are rough on so few k-points, and what their sum misses zero by is taken off the slab's own heavy atoms."}, "known_errors": ["Against 31 measured bands of groups on semiconductors, r²SCAN+rVV10's wavenumbers (with anharmonicity for stretches of H, and otherwise harmonic) are a median 0.6% off, or 12 cm⁻¹, with 12 too high. 30 are within 6%, and the worst is 7% off. Of 23 differences of 20 cm⁻¹ or more between like bands, 23 have the right sign, and their median error is 30%. That passed our marks, which were a median of 2.5%, nine in ten within 6%, four signs in five, and differences to 50%.", "Intensities weren't checked on surfaces. In 21 measured bands of 8 small gases, r²SCAN+rVV10's are a median 18% off, and lie between 0.7 and 1.6 times the measured ones, which are themselves unsure by 10 to 20%.", "On 10 structures, letting one more shell of atoms move moved the bands above 1200 cm⁻¹ by a median of under 0.1% (at most 0.9%), and moved or split the lower ones by a median 0.7% (at most 7.4%). The former's intensities of over 10 km/mol changed by a median of under 1% (at most 87%).", "On 10 structures, a cutoff of 800 eV with finer grids (or on a metal a finer k-mesh and semicore shells) moved the bands above 1200 cm⁻¹ by a median 0.4% (at most 0.9%), and moved or split the lower ones by a median 0.2% (at most 2.1%). The former's intensities of over 10 km/mol changed by a median 3% (at most 25%).", "Wavenumbers are unscaled, and are for this one structure at rest, with its periodic images moving in phase. Overtones, Fermi resonances, line widths, temperature, other conformers and sites, and coupling to groups that are held are all left out."], "on_this_surface": {"moving_atoms": "Al₁₂F₉", "modes_given": "3 of 63", "bands": [{"assignment": "Al–F stretch of F on Al", "at": "F110 F111 F114", "modes": 3, "harmonic_per_cm": {"r²SCAN+rVV10": 818, "rev-vdW-DF2": 783, "PBEsol": 792}, "range_per_cm": [793, 820], "by_field_per_cm": {"normal": 820, "in_plane": 793}, "normal_intensity_km_per_mol": {"r²SCAN+rVV10": 150, "rev-vdW-DF2": 140, "PBEsol": 130}, "in_plane_intensity_km_per_mol": {"PBEsol": 17}, "bond_Å": {"r²SCAN+rVV10": 1.671, "rev-vdW-DF2": 1.689, "PBEsol": 1.682}, "force_constant_eV_per_Å2": 23.5}], "strongest_left_out_for_their_coupling": ["Al–F stretch of F on two Al", "symmetric Al–F stretch of F on two Al"], "agreement": "rev-vdW-DF2's wavenumbers lie a mean 4.3% below r²SCAN+rVV10's. PBEsol's wavenumbers lie a mean 3.2% below r²SCAN+rVV10's.", "positions_Å": "Al85 -0.88 4.74 13.75; Al86 4.40 -1.58 13.75; Al87 2.03 0.00 13.87; Al88 1.86 3.16 13.75; Al89 1.68 6.00 13.87; Al90 4.40 1.58 13.75; Al91 4.50 4.57 13.75; Al92 4.49 7.74 13.89; Al93 1.77 9.31 13.89; Al94 7.05 3.31 13.87; Al95 7.24 6.15 13.75; Al96 4.49 10.88 13.89; F106 3.13 -1.35 15.06; F107 3.14 1.35 15.06; F108 2.30 4.38 15.06; F109 -0.06 5.72 15.07; F110 4.59 7.56 15.55; F111 1.57 9.32 15.55; F112 5.32 3.59 15.07; F113 7.67 4.94 15.06; F114 4.59 11.05 15.55"}, "run_times": ["r²SCAN+rVV10 relaxation in VASP, after a rough warm-up in PBEsol (114 atoms): 1,574 s on 32 vCPUs (AMD EPYC).", "r²SCAN+rVV10 force constants and dipole derivatives by finite differences in VASP, after a rough warm-up in PBEsol, 3 runs (114 atoms): 6,380 to 8,479 s each on 32 vCPUs (AMD EPYC).", "r²SCAN+rVV10 forces in two fields along the normal in VASP, after a rough warm-up in PBEsol (114 atoms): 369 s on 32 vCPUs (AMD EPYC).", "rev-vdW-DF2 relaxation in VASP, after a rough warm-up in PBEsol (114 atoms): 1,213 s on 16 vCPUs (AMD EPYC).", "rev-vdW-DF2 force constants and dipole derivatives by finite differences in VASP, after a rough warm-up in PBEsol, 3 runs (114 atoms): 3,759 to 8,662 s each on 16 vCPUs (AMD EPYC, Intel Xeon).", "rev-vdW-DF2 forces in two fields along the normal in VASP, after a rough warm-up in PBEsol (114 atoms): 376 s on 16 vCPUs (AMD EPYC).", "PBEsol relaxation in VASP, after a rough warm-up in PBEsol (114 atoms): 1,171 s on 16 vCPUs (AMD EPYC).", "PBEsol force constants and dipole derivatives by finite differences in VASP, after a rough warm-up in PBEsol, 3 runs (114 atoms): 1,674 to 4,049 s each on 16 vCPUs (AMD EPYC).", "PBEsol Born charges by perturbation theory in VASP, after a rough warm-up in PBEsol (114 atoms): 1,681 s on 16 vCPUs (Intel Xeon).", "PBEsol forces in two fields along the normal in VASP, after a rough warm-up in PBEsol (114 atoms): 230 s on 16 vCPUs (AMD EPYC)."]}